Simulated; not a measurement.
{"formula": "NaVO(AsO4)", "space_group": "P2_1/c", "property": "refractive index and optical absorption", "method": {"name": "r²SCAN+U by independent particles, moved to HSE06's gap, without excitons, local fields, phonons or spin–orbit coupling", "program": "dft", "known_error": "We have no test on magnets, and in our tests on 54 other crystals with direct gaps over 1.2 eV, it missed the refractive index measured below the gap by 3% on average."}, "notes": ["In a magnet one shift for all transitions is crude, and those within an ion's own shell, which colour many such crystals, are missing.", "The onsets share the error of HSE06's gap. In our tests on seven magnetic oxides of Ti or V, HSE06's gap was 0.9 to 2.2 eV wider than the measured one.", "Coordinates of k are in the reciprocal axes of the conventional cell.", "The remaining notes are on the crystal's structure and ground state.", "r²SCAN+U can choose the wrong magnetic order, or give one to a crystal that really has none.", "A U can give moments to a compound with one d electron that really has none, as it does the metal SrVO₃, and VO₂, whose ions really pair."], "caution": "Some of these results are doubtful; see the notes after them.", "values": {"refractive_index_at_long_wavelengths": 1.89, "electronic_permittivity": 3.59, "refractive_index_at_589_nm": 1.94, "refractive_index_at_589_nm_by_polarisation": {"nearly perpendicular to the bc plane": 1.84, "along b": 1.88, "at 4° from c": 2.09}, "birefringence_at_long_wavelengths": 0.219, "birefringence_at_589_nm": 0.243, "abbe_number": 29, "onset_of_direct_absorption_at_1_per_μm_eV": 3.37, "onset_above_band_gap_eV": 0.17, "onset_of_direct_absorption_at_10_per_μm_eV": 5.12, "direct_absorption_at_589_nm_per_μm": 0, "efficiency_of_an_ideal_solar_cell_0.5_μm_thick_by_direct_absorption_percent": 1.4}, "structure": {"cell": {"a": 6.66, "b": 8.72, "c": 7.157, "beta": 114.79}, "sites": [["Na", "4e", 0.2406, 0.081, 0.2244], ["V", "4e", 0.2568, 0.7385, 0.9756], ["As", "4e", 0.2487, 0.0642, 0.7472], ["O", "4e", 0.0509, 0.176, 0.5746], ["O", "4e", 0.1501, 0.5449, 0.3864], ["O", "4e", 0.2475, 0.6863, 0.7506], ["O", "4e", 0.3692, 0.543, 0.1256], ["O", "4e", 0.4309, 0.1911, 0.9075]], "relaxed_in": "r²SCAN+U (U = 1 eV on V)", "starting_structure": "a calculated one from the Materials Project"}, "ground_state": {"method": "r²SCAN+U", "program": "dft", "energy_above_hull_meV_per_atom": 0, "magnetic_order": "antiferromagnetic"}, "notes_on_the_results": {"notes": ["Every transition is moved up by 1.59 eV, which makes the least direct gap 3.21 eV, as in HSE06. That is also its band gap, to within 0.02 eV.", "The transition across r²SCAN+U's least direct gap, at the zone-boundary point k = (0, 0.5, 0), is forbidden or nearly so: its Kane energy 2|p|²/m is under 0.01 eV. No transition at that point up to 3.0 eV higher has a mean Kane energy of 1 eV.", "Some polarisation reaches 1 per μm at 3.31 eV, but from 4.28 to 4.73 eV none does, and only at 4.87 eV do they all. The first polarisation lies nearly perpendicular to the ab plane and the last at 39° from a, 54° apart. In between, the strongest absorption falls back to 0.44 per μm, at 4.64 eV.", "Up to 10 eV, the mean ε₂, smoothed by 0.1 eV, has a peak of 4.1 at 7.5 eV.", "A weaker band lies below the main absorption, and the onset at 1 per μm may be either's."]}, "run_times": {"this_property": ["HSE06 single point with band energies (32 atoms, 24 k-points, bands at 5 k-points, spin-polarised): 91 s on 16 vCPUs (AMD EPYC).", "r²SCAN+U single point with independent-particle optics (32 atoms, 120 k-points, 60-point k-mesh for the optics, 240 bands, k·p interpolation between the k-points, spin-polarised): 2.8 min on 16 vCPUs (AMD EPYC).", "r²SCAN+U single point with independent-particle optics (32 atoms, 120 k-points, 1 k-point for the optics, 64 empty bands, spin-polarised): 2.2 min on 16 vCPUs (AMD EPYC).", "Together these used 1.7 vCPU-hours."]}}